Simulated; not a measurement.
{"formula": "Zr5Au3", "space_group": "P6_3/mcm", "property": "magnetic ground state among collinear orders", "method": {"name": "r²SCAN", "program": "dft", "known_error": "On metals with no moment on V to Ni or in an f shell in our tests, it told rightly whether a magnet has a net moment or is an antiferromagnet in 4 of 7, gave moments to 7 of 18 that have no magnetic order, and made weak magnets' moments several times too large. Its competing phases and elements may have used any of our builds. Put on one zero, their energies agreed within 0.13 meV per atom in nine of ten, but about one magnetic run in fifty ended in another state."}, "notes": ["The moments are spins alone, and a site's is that within a sphere whose radius is about 0.4 of its atom's shortest bond.", "A label such as Zr1 counts that element's sites, in the structure's order.", "The values with spin–orbit coupling rest on a further run, with no atom moved and the spins started along c. All the others leave it out.", "The polarisation is averaged over about 0.1 eV."], "caution": "Some of these results are doubtful; see the notes after them.", "values": {"magnetic_order": "ferromagnetic", "kind_of_order_is_decided_in_this_method": false, "net_moment_μB_per_formula_unit": 1.66, "magnetisation_T": 0.12, "site_moments_μB": {"Zr1": 0.08, "Zr2": 0.26, "Au": 0.05}, "spin_polarisation_at_fermi_level_percent": 10, "with_spin_orbit": {"sizes_of_spin_moments_μB": {"Zr": {"from": 0.08, "to": 0.24}}, "net_spin_moment_μB_per_formula_unit": 1.55}, "without_it_on_the_same_k_points": {"sizes_of_spin_moments_μB": {"Zr": {"from": 0.09, "to": 0.26}}, "net_spin_moment_μB_per_formula_unit": 1.72}, "list_of_orders": [{"order": "parallel spins", "energy_meV_per_magnetic_atom": 0}, {"order": "spins opposed in 2/3 of the Zr2–Zr2 pairs at 5.10 Å", "energy_meV_per_magnetic_atom": 2.7}, {"order": "no moments", "energy_meV_per_magnetic_atom": 7.9}]}, "structure": {"cell": {"a": 8.481, "c": 5.348}, "sites": [["Zr", "4d", "1/3", "2/3", 0], ["Zr", "6g", 0.2439, 0, 0.25], ["Au", "6g", 0.6028, 0, 0.25]], "relaxed_in": "r²SCAN", "starting_structure": "a calculated one from the Alexandria database"}, "ground_state": {"method": "r²SCAN", "program": "dft", "energy_above_hull_meV_per_atom": 27}, "notes_on_the_results": {"notes": ["By their coarse meshes of k-points, the list's energies can be several meV off.", "The magnetic order is undecided, since the lowest states are too close to rank with confidence. One of them has opposed spins and no net moment, and the values are for another. DFT often gives a metal weak moments that the real one lacks, so this one's may not be real.", "This is the lowest state found from 12 collinear starts. The list's distances and energies, per magnetic atom, are from rougher runs with fewer k-points, on the structure relaxed from parallel spins. With the two compared states relaxed and with the full k-points, the best other state lies 2.2 meV per magnetic atom higher. The atoms that count as magnetic here are 3/5 of the Zr."]}}